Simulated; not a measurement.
{"formula": "La2O3", "space_group": "P-3m1", "property": "the elastic constants, and the bulk, shear and Young's moduli", "method": {"name": "small strains, starting from the crystal as relaxed in optB88-vdW", "program": "VASP 6.6.1", "run_in": "optB88-vdW", "as_run": ["VASP strained the relaxed crystal, in optB88-vdW."], "by_quantity": ["bulk modulus: optB88-vdW, Hill's mean"], "in_general": "The cell is strained slightly along each independent direction, its atoms are relaxed, and the elastic constants are read from the stresses, in the ground state's own method and magnetic order. The moduli are Hill's means for a dense polycrystal at 0 K. They say how a perfect crystal gives at first, and nothing of when it yields or breaks. Our DFT code, VASP or ABINIT gives the forces and stresses, and our own scripts fit the constants to them. Outside our DFT code they also relax the atoms, and they correct VASP's stress for its cutoff."}, "notes": ["VASP strained the relaxed crystal, in optB88-vdW."], "caution": "Some of these results are doubtful; see the notes after them.", "structure": {"cell": {"a": 3.937, "c": 6.131}, "sites": [["La", "2d", "1/3", "2/3", 0.2458], ["O", "1a", 0, 0, 0], ["O", "2d", "1/3", "2/3", 0.646]], "relaxed_in": "optB88-vdW", "starting_structure": "a calculated one from the Materials Project"}, "values": {"bulk_modulus_in_GPa": 119, "shear_modulus_in_GPa": 42, "Young's_modulus_in_GPa": 113}, "notes_on_the_results": {"notes": ["Elastic constants in GPa (atoms relaxed under strains of about 1%, x along a and y in the plane of a and b): C₁₁ = 206, C₁₂ = 124, C₁₃ = 83.1, C₃₃ = 133, C₄₄ = 62.7, C₁₄ = 28.9.", "A polycrystal, by Hill's mean: bulk modulus 119 GPa, shear modulus 42.2 GPa, Young's modulus 113 GPa, Poisson's ratio 0.34. The crystal is so anisotropic that the mean is only a rough guide, since Reuss's and Voigt's bounds put the shear modulus between 34.4 and 50.1 GPa."]}, "run_times": {"this_calculation": ["The learned potential PET-OMat, finite-difference Hessian to precondition DFT's relaxation, 4 runs (5 atoms): 11 to 12 s each on 4 vCPUs (AMD EPYC), summing to 45 s.", "VASP, optB88-vdW relaxation in a fixed cell for the elastic constants, 4 runs (5 atoms, 288 k-points, 3 steps): 2.3 to 3.5 min each on 16 vCPUs (AMD EPYC), summing to 11 min.", "Together these used 2.9 vCPU-hours."]}}